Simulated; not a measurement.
{"formula": "La2NiIr3Ga4", "space_group": "P-4m2", "property": "optical response and colour of a metal", "method": {"name": "r²SCAN", "program": "dft", "known_error": "In our tests on 21 metals, its reflectance near 633 nm missed the measured one by 4 percentage points in the median, but by 19 to 28 in copper, TiN and AuAl₂, and in an earlier test by 38 in VN."}, "notes": ["The spectrum is that of independent particles, without local fields or spin–orbit coupling. The free electrons' damping isn't calculated, but taken as 0.1 eV. The transitions between bands are smeared by 0.1 eV, and their lifetimes, which would smooth peaks and dips, are left out.", "A reflectance is a flat surface's at normal incidence, and the colour is that of its mirror reflection in daylight. They and ε are means over polarisations. The film is free-standing and has that mean ε, and the sunlight is AM1.5G. The sphere is far smaller than the wavelength, and a value for a range is a mean over photon energy. The dip is the lowest clear local minimum from 390 to 750 nm, and its place is only rough.", "r²SCAN misplaces the f levels of La, so the transitions from or to them are unreliable.", "The lowest plasmon is taken as the first energy at which ε₁ rises through zero with an ε₂ under 2, or under 5 if that zero is sharp. The strongest peak of energy loss can lie far higher. Over 8 eV ε₁ often grazes zero, so the plasmon can be many eV wide, and another zero could have counted. Its energy hasn't been tested against measurement."], "structure": {"cell": {"a": 4.233, "c": 10.381}, "sites": [["La", "2g", 0, 0.5, 0.2457], ["Ni", "1a", 0, 0, 0], ["Ir", "1b", 0.5, 0.5, 0], ["Ir", "2g", 0, 0.5, 0.6347], ["Ga", "1c", 0.5, 0.5, 0.5], ["Ga", "1d", 0, 0, 0.5], ["Ga", "2g", 0, 0.5, 0.8791]], "relaxed_in": "r²SCAN", "starting_structure": "a calculated one from the Alexandria database"}, "values": {"unscreened_plasma_energy_of_free_electrons_eV": 3.94, "least_unscreened_plasma_energy_over_polarisations_eV": 2.88, "polarisation_of_plasmon_and_onset": "across c", "lowest_plasmon_eV": 13.98, "interband_onset_eV": null, "reflectance_percent": {"450 nm": 54, "550 nm": 54, "633 nm": 51, "650 nm": 52}, "permittivity_at_633_nm": {"ε1": 0.85, "ε2": 18}, "dip_in_reflectance": {"wavelength_nm": 620, "reflectance_percent": 51}, "interband_ε2": {"0.5 eV": 76, "0.75 eV": 52, "1 eV": 33, "1.25 eV": 24, "1.5 eV": 23, "2 eV": 18, "3 eV": 14, "5 eV": 7.2}, "colour_CIELAB": {"L*": 78, "a*": -2, "b*": -1, "C*": 3}, "sunlight_absorbed_by_an_opaque_piece_percent": 40, "daylight_through_a_10_nm_film_percent": 22, "width_of_hyperbolic_range_eV": 0.0, "absorption_of_a_small_sphere_in_water_um2_per_um3": {"400 to 700 nm": 15, "700 to 1350 nm": 5.8}, "mean_interband_ε2_from_800_to_2500_nm": 39}, "ground_state": {"method": "r²SCAN", "program": "dft", "energy_above_hull_meV_per_atom": 18, "magnetic_order": "none"}, "notes_on_the_results": {"notes": ["The free electrons' plasma energy is 3.94 eV (4.4 across c and 2.9 along c). The plasmon is given for light polarised across c, where the crystal conducts best. That polarisation's ε₁ first rises through zero at 1.90 eV, but with an ε₂ of 19 that is too damped to count as a plasmon. The lowest zero that is sharp, or has little loss, is the plasmon at 13.98 eV.", "For light polarised across c, the ε₂ of the transitions between bands is already over 1 at 0.3 eV, the lowest energy that is looked at, so no onset is given. A clear window, in which it stays under 1 just above the plasmon, is looked for only where the plasmon lies under 5 eV.", "At 633 nm, depending on the polarisation, it reflects 52% across c and 48% along c, a contrast of 4 points.", "The absorption of a small sphere of it in water has no strong, clear peak between 0.5 and 5 eV, but rises to 65 μm² per μm³ by 5 eV. The sphere's plasmon needs ε₁ near −3.5 and a small ε₂.", "From 5.45 eV to 6.34 eV, ε₁ is negative for one polarisation and positive for another, and that is the widest of several such stretches. But to count as hyperbolic it has to be larger in size than ε₂ in both, and no such range is 0.05 eV wide. Within that stretch it comes nearest at 6.00 eV, where ε is 1.1 + 5.6i across c and −1.2 + 5.4i along c."]}, "run_times": {"this_property": ["r²SCAN single point with independent-particle optics (10 atoms, 300 k-points, 75-point k-mesh for the optics, 176 bands, k·p interpolation between the k-points): 1.9 min on 4 vCPUs (AMD EPYC)."]}}